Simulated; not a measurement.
{"material": "amorphous SiO₂/largely crystalline HfO₂ with an oxide layer of 75% Ra and 25% Dy", "family": "dipole layers between amorphous silica and largely crystalline hafnia", "design": {"dopant": "Ra", "codopant": "Dy", "share": 25}, "added_cations_1e14_per_cm2": {"Dy": 1.81, "Ra": 5.44}, "method": "Learned potentials made this structure. NEP89 quenched the two films, and PET-MAD relaxed them, and then, with every mass set to 25 u, melted the middle of the stack at 5000 K, held it at 3200 K for 4.5 ps, cooled it to 1400 K in 9 ps and then to 100 K, and relaxed it. r²SCAN in our DFT code at 500 eV (PAW, Γ point, dipole correction) then relaxed it for up to 12 steps, towards 0.12 eV/Å. Atoms tagged 0 stayed where the potentials put them, and those tagged 2 moved as one body. The undoped stacks' and crystalline oxides' values were calculated beforehand in our DFT code, with the same PAW files. A threshold shift is the vacuum step of a blank, which is the same stack with a layer of HfO₂, less this stack's. The learned potential is poor for open 4f shells, so it melted Y in place of Dy, and only the DFT relaxation tells the two apart. There Dy is trivalent, with its 4f electrons held in the core, so their levels are left out of the gap.", "check_against_measurements": "This method missed its check: for six elements, differences between mean shifts were 0.32 V off, where 0.25 was allowed and predicting no change gives 0.44. That supports a large change's direction, and not its size. The other quantities are unchecked. Measured with Dy alone, in other stacks: about −0.25 V from a 1 nm cap, of which an unknown share reached the interface (Van Elshocht et al., Journal of Vacuum Science and Technology B 27, 209, 2009). No measured shift was compared for Ra.", "limits": "There is no silicon channel, gate metal or fixed charge, and the layer was put at the interface by hand. The potentials have no explicit long-range electrostatics. PET-MAD's energies favour large dipoles more than r²SCAN's do, so it probably exaggerates differences between layers. The slab's free faces can set its gap. The melt's height is fixed by an assumed volume for each oxide, which the added thickness mostly repeats.", "note": "This is one small glass. Its step scatters from glass to glass by 0.6 to 1.2 V, depending on the layer, so only the mean of many is a prediction. A state's shares are as our DFT code divides it among the atoms, and another division would give other shares.", "caution": "Some of these results are doubtful; see the notes after them.", "zero_of_the_shifts": "The blank only adds HfO₂ to HfO₂, which should shift nothing, yet its vacuum step lies 0.26 ± 0.05 V from that of the stack with no layer, for an unknown cause. So the zero of these shifts is unsure by about that much, and those from the blank were mostly more negative than the measured ones.", "threshold_shift_of_all_cells_V": {"mean": -1.025, "standard_error": 0.08, "cells": 124, "mean_from_the_stack_with_no_layer": -0.768}, "r2SCAN": {"vacuum_step_hafnia_less_silica_eV": 0.6, "slab_gap_eV": 3.14, "highest_filled_state_shares": {"O": 0.93, "Si": 0.0, "Hf": 0.04, "Dy": 0.0, "Ra": 0.03}, "lowest_empty_state_shares": {"O": 0.57, "Si": 0.24, "Hf": 0.16, "Dy": 0.0, "Ra": 0.03}, "threshold_shift_V": -1.995, "largest_force_left_eV_per_angstrom": 0.231, "dopants": {"Dy": {"effective_coordination_number": 4.74, "oxygen_bond_angstrom": 2.223, "share_of_its_oxygens_on_Si": 0.11, "share_of_its_oxygens_on_Hf": 0.89}, "Ra": {"effective_coordination_number": 6.29, "oxygen_bond_angstrom": 2.819, "share_of_its_oxygens_on_Si": 0.12, "share_of_its_oxygens_on_Hf": 0.91}}, "Si_O_Si_bridges": 45, "oxygens_on_one_Si": 6, "O_O_bonds": 0}, "structure_from_the_learned_potentials": {"cell_angstrom": [10.5, 10.5, 30.0], "elements": "O O Si O Si O O O O O Si Si O O O O O O O Si O O Si O O O O O Si O O O O Si O Si O Si O O Si O O O Si O O O Si O Si Si Si Si Si O O O O O O O O O Si Si Si Si O Si O Si O O O Hf O O O O O O O Hf Hf O O O O O Hf Hf O O O O O O Hf Hf O O Hf O Hf O O Hf Hf O Hf Hf O O Hf O Hf O O Hf O O O O O O Hf O Hf O O Hf O O O Hf O Hf Hf O O Hf Hf O O O Dy Ra Ra Ra Dy Ra Ra O O Ra O O O O O", "tags": "11101100100001111100010011001010101110101001101101000000001100000111111121221212111222211121221111211111122112211222122221212222112211121122211211111111111111111", "positions_angstrom": [[3.392, 3.41, 11.536], [10.076, 3.89, 9.066], [1.246, 0.633, 9.351], [2.556, 7.418, 8.817], [3.369, 1.831, 11.25], [6.963, 2.042, 12.115], [2.048, 0.667, 7.99], [3.734, 3.728, 6.057], [1.383, 9.621, 9.948], [0.396, 8.59, 7.773], [4.088, 7.032, 8.467], [5.14, 9.681, 6.938], [4.251, 5.845, 7.38], [4.827, 7.998, 12.098], [7.199, 8.234, 13.12], [9.239, 2.181, 13.583], [0.074, 7.363, 9.861], [1.358, 4.325, 12.866], [7.866, 5.01, 7.668], [4.957, 4.532, 6.741], [5.914, 10.472, 8.14], [10.238, 1.141, 9.015], [1.022, 4.642, 8.631], [4.654, 8.32, 7.677], [7.356, 0.321, 10.047], [6.653, 8.534, 10.276], [7.579, 8.41, 7.968], [7.849, 2.363, 8.407], [8.469, 2.719, 12.325], [9.134, 9.117, 5.896], [9.455, 8.659, 12.011], [1.551, 3.405, 7.719], [7.104, 4.32, 10.041], [1.189, 8.236, 9.121], [9.067, 9.664, 14.574], [9.901, 7.243, 11.301], [8.506, 6.415, 11.045], [7.139, 3.821, 8.487], [3.305, 5.899, 11.963], [9.204, 5.132, 5.525], [2.317, 4.646, 11.59], [6.347, 9.361, 5.863], [3.873, 10.435, 6.265], [1.795, 4.905, 10.033], [8.847, 8.507, 13.532], [7.524, 7.031, 5.782], [6.07, 5.778, 11.982], [2.04, 1.599, 10.367], [2.306, 0.413, 6.407], [5.914, 10.241, 12.194], [7.704, 5.474, 6.119], [7.001, 9.549, 8.963], [0.225, 5.644, 5.912], [2.143, 3.384, 6.177], [7.676, 8.526, 6.343], [5.615, 3.677, 7.958], [6.231, 4.824, 5.713], [2.024, 1.841, 5.673], [4.794, 6.561, 9.837], [9.156, 2.436, 10.907], [0.423, 7.21, 5.456], [0.58, 5.734, 7.506], [1.295, 9.807, 5.741], [1.266, 4.502, 5.348], [0.193, 8.676, 6.181], [4.684, 6.488, 11.446], [7.479, 5.22, 11.308], [9.336, 2.464, 9.3], [8.117, 4.326, 12.51], [6.304, 0.983, 11.107], [4.832, 1.438, 10.594], [6.296, 8.674, 11.839], [9.25, 6.905, 22.817], [2.487, 3.994, 15.978], [7.5, 9.658, 24.591], [5.753, 8.369, 24.211], [5.014, 1.016, 14.871], [2.254, 4.385, 22.628], [4.053, 5.707, 20.888], [4.004, 1.975, 24.65], [2.122, 10.232, 18.629], [5.951, 9.15, 19.64], [7.596, 0.391, 20.828], [9.256, 3.127, 24.216], [0.501, 0.541, 23.117], [5.758, 4.377, 22.631], [0.506, 1.975, 24.644], [7.941, 2.336, 18.047], [3.178, 9.148, 14.864], [8.262, 4.933, 19.509], [9.251, 8.37, 24.21], [7.323, 8.838, 20.939], [3.997, 9.66, 24.585], [7.501, 7.218, 24.638], [7.143, 4.275, 15.732], [2.357, 4.666, 18.894], [5.862, 6.364, 18.558], [10.148, 6.205, 18.087], [7.502, 5.786, 23.111], [9.466, 6.504, 19.97], [5.691, 3.595, 19.6], [3.32, 8.26, 20.051], [6.94, 0.926, 18.914], [2.474, 6.89, 17.773], [4.07, 9.883, 18.953], [3.999, 7.22, 24.637], [4.002, 4.415, 24.583], [6.634, 8.104, 17.829], [0.476, 5.859, 14.087], [0.497, 9.661, 24.582], [4.0, 5.788, 23.111], [3.463, 7.561, 16.088], [7.493, 6.709, 21.106], [7.506, 1.973, 24.652], [4.002, 0.541, 23.123], [0.503, 4.416, 24.579], [2.349, 6.498, 19.862], [5.756, 9.628, 22.633], [2.252, 6.908, 22.813], [5.756, 3.124, 24.218], [2.255, 1.656, 22.829], [5.054, 1.087, 18.41], [5.752, 6.902, 22.821], [7.477, 10.052, 17.571], [2.249, 9.631, 22.627], [9.254, 4.38, 22.628], [2.255, 3.127, 24.214], [5.755, 1.652, 22.836], [1.3, 4.982, 17.175], [0.108, 3.485, 17.773], [9.252, 1.656, 22.832], [7.503, 0.539, 23.124], [0.67, 7.995, 19.995], [10.216, 4.706, 15.488], [8.406, 8.252, 19.332], [2.251, 8.372, 24.207], [0.528, 0.576, 21.031], [6.023, 5.368, 20.216], [0.501, 5.79, 23.106], [7.506, 4.414, 24.586], [9.246, 9.631, 22.631], [1.746, 9.608, 20.55], [4.263, 10.285, 13.74], [0.502, 7.22, 24.633], [4.928, 6.463, 15.432], [0.564, 5.636, 20.898], [7.017, 6.126, 14.751], [10.306, 8.744, 17.194], [4.854, 3.985, 17.002], [7.53, 1.261, 15.392], [8.696, 4.466, 17.326], [3.363, 2.878, 20.442], [1.198, 2.237, 14.657], [9.2, 7.012, 14.121], [0.516, 6.595, 12.212], [9.868, 2.829, 20.245], [1.648, 6.77, 15.337], [3.694, 0.271, 20.84], [4.737, 8.73, 17.287], [3.144, 0.951, 12.606], [7.711, 7.169, 16.497]]}, "structure_after_r2SCAN": {"cell_angstrom": [10.5, 10.5, 30.0], "elements": "O O Si O Si O O O O O Si Si O O O O O O O Si O O Si O O O O O Si O O O O Si O Si O Si O O Si O O O Si O O O Si O Si Si Si Si Si O O O O O O O O O Si Si Si Si O Si O Si O O O Hf O O O O O O O Hf Hf O O O O O Hf Hf O O O O O O Hf Hf O O Hf O Hf O O Hf Hf O Hf Hf O O Hf O Hf O O Hf O O O O O O Hf O Hf O O Hf O O O Hf O Hf Hf O O Hf Hf O O O Dy Ra Ra Ra Dy Ra Ra O O Ra O O O O O", "tags": "11101100100001111100010011001010101110101001101101000000001100000111111121221212111222211121221111211111122112211222122221212222112211121122211211111111111111111", "positions_angstrom": [[3.504, 3.34, 11.409], [10.081, 3.881, 9.073], [1.221, 0.634, 9.348], [2.556, 7.418, 8.817], [3.335, 1.751, 11.239], [6.789, 2.089, 11.975], [2.048, 0.667, 7.99], [3.734, 3.728, 6.057], [1.367, 9.62, 9.939], [0.396, 8.59, 7.773], [4.088, 7.032, 8.467], [5.14, 9.681, 6.938], [4.251, 5.845, 7.38], [4.866, 7.96, 12.094], [7.303, 8.232, 13.033], [9.014, 1.908, 13.498], [0.1, 7.297, 9.794], [1.401, 4.004, 12.721], [7.866, 5.01, 7.668], [4.957, 4.532, 6.741], [5.914, 10.472, 8.14], [10.215, 1.13, 8.991], [1.022, 4.642, 8.631], [4.654, 8.32, 7.677], [7.346, 0.303, 10.037], [6.647, 8.51, 10.237], [7.579, 8.41, 7.968], [7.849, 2.363, 8.407], [8.323, 2.613, 12.297], [9.134, 9.117, 5.896], [9.631, 8.449, 11.993], [1.551, 3.405, 7.719], [7.066, 4.283, 10.026], [1.189, 8.236, 9.121], [9.331, 9.263, 14.572], [9.953, 7.044, 11.231], [8.509, 6.322, 10.92], [7.139, 3.821, 8.487], [3.319, 5.81, 11.949], [9.204, 5.132, 5.525], [2.361, 4.527, 11.537], [6.347, 9.361, 5.863], [3.873, 10.435, 6.265], [1.884, 4.856, 9.965], [8.95, 8.208, 13.473], [7.524, 7.031, 5.782], [6.087, 5.744, 11.955], [1.974, 1.61, 10.365], [2.306, 0.413, 6.407], [5.908, 10.193, 12.168], [7.704, 5.474, 6.119], [7.001, 9.549, 8.963], [0.225, 5.644, 5.912], [2.143, 3.384, 6.177], [7.676, 8.526, 6.343], [5.615, 3.677, 7.958], [6.231, 4.824, 5.713], [2.024, 1.841, 5.673], [4.783, 6.561, 9.839], [9.098, 2.414, 10.897], [0.423, 7.21, 5.456], [0.58, 5.734, 7.506], [1.295, 9.807, 5.741], [1.266, 4.502, 5.348], [0.193, 8.676, 6.181], [4.684, 6.442, 11.456], [7.478, 5.168, 11.284], [9.326, 2.456, 9.311], [8.079, 4.252, 12.494], [6.213, 0.923, 11.057], [4.729, 1.247, 10.496], [6.344, 8.644, 11.815], [9.315, 6.162, 22.499], [2.428, 3.611, 15.578], [7.566, 8.914, 24.272], [5.818, 7.626, 23.893], [4.878, 0.602, 14.844], [2.32, 3.642, 22.309], [4.178, 4.92, 20.504], [4.07, 1.232, 24.331], [2.153, 9.456, 18.34], [5.793, 8.157, 19.486], [7.517, -0.322, 20.525], [9.322, 2.383, 23.897], [0.567, -0.202, 22.798], [5.824, 3.634, 22.312], [0.571, 1.232, 24.326], [7.996, 1.695, 17.687], [3.228, 8.65, 14.655], [8.339, 4.166, 19.267], [9.316, 7.626, 23.891], [7.259, 8.125, 20.641], [4.063, 8.916, 24.267], [7.567, 6.474, 24.319], [7.097, 3.73, 15.502], [2.294, 3.879, 18.615], [6.054, 5.527, 18.163], [10.123, 5.493, 17.827], [7.567, 5.043, 22.792], [9.486, 5.824, 19.715], [6.006, 2.619, 19.389], [3.284, 7.511, 19.798], [6.806, 0.636, 18.799], [2.549, 6.146, 17.523], [4.109, 9.194, 18.709], [4.065, 6.476, 24.318], [4.068, 3.671, 24.264], [6.664, 7.512, 17.607], [0.423, 5.459, 13.921], [0.563, 8.917, 24.263], [4.066, 5.045, 22.792], [3.469, 6.961, 15.828], [7.52, 5.941, 20.79], [7.572, 1.23, 24.334], [4.068, -0.202, 22.805], [0.569, 3.673, 24.26], [2.435, 5.72, 19.604], [5.821, 8.884, 22.314], [2.318, 6.164, 22.495], [5.822, 2.38, 23.899], [2.32, 0.912, 22.51], [4.923, 0.471, 18.17], [5.817, 6.158, 22.502], [7.212, 9.519, 17.552], [2.315, 8.888, 22.309], [9.32, 3.637, 22.309], [2.32, 2.384, 23.895], [5.821, 0.909, 22.517], [1.272, 4.377, 16.939], [0.131, 2.733, 17.243], [9.318, 0.913, 22.513], [7.569, -0.205, 22.806], [0.619, 7.28, 19.734], [10.102, 4.304, 15.233], [8.375, 7.539, 19.043], [2.316, 7.628, 23.888], [0.611, -0.124, 20.726], [6.228, 4.546, 19.806], [0.567, 5.047, 22.787], [7.572, 3.67, 24.267], [9.312, 8.888, 22.312], [1.745, 8.838, 20.246], [4.137, 9.972, 13.607], [0.568, 6.477, 24.314], [4.865, 5.884, 15.04], [0.606, 4.926, 20.603], [6.996, 5.577, 14.566], [10.358, 8.078, 16.993], [4.753, 3.112, 16.56], [7.489, 0.579, 15.294], [8.675, 3.776, 17.051], [3.469, 2.133, 20.18], [0.921, 1.788, 14.571], [9.167, 6.642, 13.851], [0.526, 6.185, 12.003], [10.1, 2.18, 19.932], [1.523, 6.45, 15.149], [3.781, -0.472, 20.576], [4.733, 8.032, 17.042], [3.09, 0.837, 12.559], [7.72, 6.788, 16.149]]}, "notes_on_the_results": {"known_limit": "Where our DFT code holds a lanthanide's 4f shell in the core, it uses pslibrary's PAW files with an added f projector. That projector was set by agreement with VASP, so a repeat in VASP isn't wholly independent. "}, "run_times": ["melt and quench of 2 cells with the learned potential PET-MAD, 64 runs (161 atoms): 2,037 to 5,938 s each on 4 vCPUs (AMD EPYC, Intel Xeon).", "r²SCAN relaxation in our DFT code, 127 runs (161 atoms): 320 to 2,757 s each on 16 vCPUs (AMD EPYC, Intel Xeon).", "HSE06 single point in our DFT code, 4 runs (161 atoms): 553 to 1,303 s each on 16 vCPUs (AMD EPYC, Intel Xeon)."]}